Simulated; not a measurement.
{"formula": "Ag2MgGaF7", "space_group": "Imma", "property": "vacancy", "of": {"defect": "F vacancy", "site": ["F", "8h", 0, 0.0919, 0.2831], "charge": 0}, "method": {"name": "r²SCAN supercell, relaxed in a fixed cell", "program": "dft", "known_error": "In 25 pure metals the vacancy's energy was 0.3 eV from the measured one on average and up to 1.1 eV off, and five vacancies other than O's in compounds with a gap were 0.2 to 1.1 eV too low; no alloy or metallic compound was checked, and of magnetic compounds only two oxides, whose O vacancies were 0.3 and 0.9 eV too high."}, "notes": ["It is in a supercell of 88 atoms that repeats every 10.6 Å.", "In the compound the chemical potential of F is at most its element's, and wherever it is lower, the vacancy costs less by as much.", "Only the neutral defect was calculated, though in a crystal with a gap a charged one may cost less.", "An element's sites are numbered in the order in which the structure lists them.", "The remaining notes are on the crystal's structure and ground state.", "r²SCAN puts Cu's and Ag's filled d levels too high, so such a compound's gap is typically 1 to 2 eV too narrow, and can close."], "values": {"formation_energy_with_its_atom_put_in_its_element_eV": 4.24, "the_same_with_no_atom_moved_eV": 5.13, "element_as": "F₂ molecules", "change_of_net_moment_muB": 1.0}, "structure": {"cell": {"a": 7.255, "b": 10.188, "c": 7.671}, "sites": [["Ag", "4a", 0, 0, 0], ["Ag", "4c", 0.25, 0.25, 0.25], ["Mg", "4d", 0.25, 0.25, 0.75], ["Ga", "4b", 0, 0, 0.5], ["F", "4e", 0, 0.25, 0.8454], ["F", "8h", 0, 0.0919, 0.2831], ["F", "16j", 0.1882, 0.1141, 0.5744]], "relaxed_in": "r²SCAN", "starting_structure": "a calculated one from the Materials Cloud three-dimensional crystals database, as copied in the data set Massive Atomic Diversity"}, "ground_state": {"method": "r²SCAN", "program": "dft", "energy_above_hull_meV_per_atom": 0, "magnetic_order": "none"}, "notes_on_the_results": {"notes": ["Of the sites that DFT relaxed, the cheapest is F2.", "Relaxing moves the nearest atom, Ga, by 0.05 Å outwards. The distances that shorten by 0.4 Å or more, to under 3.6 Å, are 3 Ag–Ag from 3.65 to 2.84 Å, 2 Ag–Ag from 3.67 to 3.14 Å, 2 Ag–F from 3.73 to 3.28 Å, 2 Ag–F from 3.97 to 3.46 Å and 2 F–F from 3.98 to 3.54 Å.", "The crystal's gap in r²SCAN is 2.21 eV, and the vacancy leaves 1.0 electrons in it, about 1.0 eV above the valence band, and 1.0 empty states in it, about 1.6 eV above the valence band.", "A learned potential (PET-OMat) gave DFT its first guesses. It also pushed the atoms around this vacancy to look for other minima, and the lowest that it reached in that way led DFT to the same energy as another starting structure. From the undistorted crystal, DFT reached the same energy. Also relaxed: F1, 0.68 eV higher (its largest move is Ag's 0.35 Å and its highest filled level lies about 2.5 eV above the valence band). F3 doesn't count, since on relaxing a neighbour moves into the vacancy."]}, "run_times": {"this_property": ["The learned potential PET-OMat, relaxations of a supercell with a vacancy (87 atoms, 3 defect positions): 2.9 min on 16 vCPUs (Intel Xeon).", "r²SCAN relaxation in a fixed cell, 13 runs (9 k-points): from 31 s (87 atoms, 5 steps) to 2.1 min (87 atoms, 15 steps) on 16 vCPUs (AMD EPYC), summing to 15 min.", "r²SCAN single point, 22 runs: from 24 s (87 atoms, 9 k-points) to 74 s (87 atoms, 16 k-points, spin-polarised) on 16 vCPUs (AMD EPYC), summing to 17 min.", "r²SCAN single point, 2 runs (22 atoms): 10 s (36 k-points) and 14 s (4×4×4 k-mesh) on 4 vCPUs (AMD EPYC).", "Together these used 9.2 vCPU-hours.", "Its runs, timed or not, include those on the perfect crystal, but not any shared ones behind its element's energy."]}}